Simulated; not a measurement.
{"material": "amorphous AlPO₄ on InGaAs₂", "family": "amorphous insulators on silicon, germanium and other cubic channels", "design": {"channel": "InGaAs2", "host": "P", "guest": "Al", "share": 0.5, "nitrogen": 0}, "what": "one periodic stack of amorphous AlPO₄ and InGaAs₂(001), with two interfaces", "formula": "Al26Ga24In24As40O116P26", "method": "A stack is periodic, with two abrupt interfaces on InGaAs₂(001), and has no native oxide, interlayer, hydrogen or fixed charge. Both of the channel's faces end in Ga and In. The insulator has just enough extra anions to take the electrons of the faces' cut bonds. The channel is an unstrained, ordered cell of eight atoms, and not a random alloy. The insulator was melted and quenched between the faces by the learned potential PET-MAD, with every mass set to 25 u, under restraints that keep the channel whole, its back bonds free of anions, the anions apart and the film unpolarised. Then r²SCAN relaxed it for up to about eight steps at one k-point, with the channel's inner planes held, and lined up the two sides by the potentials at their atoms. The insulator's edges are medians over 6 cells of the glass alone, which PET-MAD quenched and r²SCAN relaxed. They are from PBE0 with 1/ε∞ of exact exchange, in one snapshot of PET-MAD's zero-point and 300 K vibrations. The channel's edges are HSE06's at r²SCAN's lattice, with the valence edge raised as spin–orbit coupling raises r²SCAN's. The code is our DFT code, but for the channel's lattice and spin–orbit shift and the glass's ε∞, which are VASP's.", "check_against_measurements": {"summary": "This method failed its check, against internal photoemission from one group on 12 channels and photoemission from seven groups on silicon. Between channels, a change in the insulator's conduction edge over the channel's valence edge was 0.68 eV off (root mean square), where 0.5 was allowed and predicting no change gives 0.70. A change of insulator was 0.69 eV off for electrons, against 0.64, and 0.87 for holes, against 0.92. Without silica, both were about twice as far off as predicting no change. Against internal photoemission, the conduction edges of insulators other than silica lay 0.5 eV too low on silicon, on average, and 0.5 eV too high on germanium. Barriers for holes were 0.7 eV too high on average, and Al₂O₃'s and HfO₂'s on silicon 0.9 to 2.3 eV too high. Nine of the alloy channels weren't compared, SiGe among them. The channel's gap, which the barrier for electrons subtracts, is unchecked, as are the density, the permittivity and the bonds.", "properties": {}}, "caveats": ["The potential feels no long-range field, and it sets where the ions near the interface end up, and so the interface's dipole. Melting eight pairs again in r²SCAN moved their mean barriers by up to 0.7 eV, and the standard errors leave that out.", "A stack has a gap if r²SCAN gives it over 0.3 eV at its one k-point. The others are averaged in, and the mean is unsound if they are the majority.", "By our own rule, a cell is partly crystallised if its cations' strongest Bragg peak is over half a perfect crystal's. Glassy ones have 0.15 to 0.4 of it, and some lie between.", "The hybrid's gaps of these glasses can miss those of real films by about 2 eV either way. Silica's is 9.9 eV against a measured 8.9 (Afanas'ev and Stesmans, 2000)."], "against_photoemission": "This very pair wasn't compared. In the check's Al₂O₃ on InGaAs₂, the insulator's conduction edge over the channel's valence edge is 0.27 eV below one group's measured value, and the barrier for holes is 1.33 eV above what follows from that group's gap of the insulator. This design may miss by another amount.", "this_stack": {"electron_barrier_ev": 4.309, "hole_barrier_ev": 4.235, "r2scan_gap_at_one_k_point_ev": 1.192}, "mean_of_all_stacks": {"electron_barrier_ev": 4.843, "hole_barrier_ev": 3.701, "percent_with_a_gap": 60.0}, "partly_crystallised": false, "strongest_bragg_peak_of_the_cations": 0.154, "mean_atom_of_the_channel_faces": {"bonds_to_insulator_anions": 2.312, "bonds_to_insulator_cations": 0.188, "bonds_along_the_face": 0.0, "share_with_under_four_bonds": 0.062}, "largest_force_left_ev_angstrom": 0.09, "quench_ps": 13.8, "structure_from_learned_potential": {"lattice_angstrom": [[11.782, 0.0, 0.0], [0.0, 11.782, 0.0], [0.0, 0.0, 33.084]], "sites_fractional": [["Ga", 0.986, 0.9972, 0.4448], ["In", 0.2005, 0.1943, 0.4455], ["Ga", 0.9754, 0.4919, 0.4406], ["In", 0.2634, 0.7647, 0.4543], ["Ga", 0.4868, 0.9889, 0.4345], ["In", 0.8, 0.2706, 0.4702], ["Ga", 0.5039, 0.5052, 0.4321], ["In", 0.7845, 0.7874, 0.4523], ["As", 0.1029, 0.3605, 0.4028], ["As", 0.3769, 0.1314, 0.3989], ["As", 0.118, 0.8743, 0.403], ["As", 0.3723, 0.6331, 0.4005], ["As", 0.63, 0.3643, 0.4054], ["As", 0.8763, 0.1404, 0.4047], ["As", 0.6234, 0.8672, 0.4002], ["As", 0.8779, 0.6359, 0.4007], ["Ga", 0.9922, 0.2427, 0.3558], ["In", 0.2463, 0.9959, 0.356], ["Ga", 0.0036, 0.7545, 0.3571], ["In", 0.2431, 0.4935, 0.3577], ["Ga", 0.5049, 0.258, 0.357], ["In", 0.7533, 0.0059, 0.3581], ["Ga", 0.5009, 0.7491, 0.3558], ["In", 0.7451, 0.4989, 0.3572], ["As", 0.1151, 0.125, 0.3116], ["As", 0.385, 0.375, 0.3116], ["As", 0.1151, 0.625, 0.3116], ["As", 0.385, 0.875, 0.3116], ["As", 0.6151, 0.125, 0.3116], ["As", 0.885, 0.375, 0.3116], ["As", 0.6151, 0.625, 0.3116], ["As", 0.885, 0.875, 0.3116], ["Ga", 0.0, 0.0, 0.2671], ["In", 0.25, 0.25, 0.2671], ["Ga", 0.0, 0.5, 0.2671], ["In", 0.25, 0.75, 0.2671], ["Ga", 0.5, 0.0, 0.2671], ["In", 0.75, 0.25, 0.2671], ["Ga", 0.5, 0.5, 0.2671], ["In", 0.75, 0.75, 0.2671], ["As", 0.1151, 0.375, 0.2226], ["As", 0.385, 0.125, 0.2226], ["As", 0.1151, 0.875, 0.2226], ["As", 0.385, 0.625, 0.2226], ["As", 0.6151, 0.375, 0.2226], ["As", 0.885, 0.125, 0.2226], ["As", 0.6151, 0.875, 0.2226], ["As", 0.885, 0.625, 0.2226], ["Ga", 0.0, 0.25, 0.1781], ["In", 0.25, 0.0, 0.1781], ["Ga", 0.0, 0.75, 0.1781], ["In", 0.25, 0.5, 0.1781], ["Ga", 0.5, 0.25, 0.1781], ["In", 0.75, 0.0, 0.1781], ["Ga", 0.5, 0.75, 0.1781], ["In", 0.75, 0.5, 0.1781], ["As", 0.1151, 0.125, 0.1335], ["As", 0.385, 0.375, 0.1335], ["As", 0.1151, 0.625, 0.1335], ["As", 0.385, 0.875, 0.1335], ["As", 0.6151, 0.125, 0.1335], ["As", 0.885, 0.375, 0.1335], ["As", 0.6151, 0.625, 0.1335], ["As", 0.885, 0.875, 0.1335], ["Ga", 0.0065, 0.9875, 0.0898], ["In", 0.2558, 0.2455, 0.0908], ["Ga", 0.9955, 0.5055, 0.09], ["In", 0.2542, 0.7488, 0.0871], ["Ga", 0.5022, 0.9967, 0.0911], ["In", 0.7573, 0.2429, 0.0906], ["Ga", 0.501, 0.5028, 0.0904], ["In", 0.7513, 0.7517, 0.0873], ["As", 0.1309, 0.3916, 0.0516], ["As", 0.3795, 0.1076, 0.048], ["As", 0.1224, 0.8719, 0.0396], ["As", 0.4036, 0.6339, 0.0411], ["As", 0.6248, 0.3809, 0.05], ["As", 0.8933, 0.1133, 0.0483], ["As", 0.6296, 0.8974, 0.0445], ["As", 0.887, 0.6269, 0.0432], ["Ga", 0.0356, 0.2411, 0.0169], ["In", 0.2248, 0.0291, 0.9935], ["Ga", 0.0009, 0.7534, 0.9925], ["In", 0.2529, 0.5185, 0.0007], ["Ga", 0.4992, 0.2467, 0.0178], ["In", 0.7745, 0.9982, 0.9893], ["Ga", 0.5381, 0.7612, 0.0007], ["In", 0.7634, 0.4842, 0.9983], ["Al", 0.0955, 0.142, 0.6618], ["O", 0.0532, 0.1614, 0.9128], ["Al", 0.1684, 0.5428, 0.6214], ["O", 0.1606, 0.0608, 0.7892], ["P", 0.1301, 0.7068, 0.8377], ["O", 0.7526, 0.8321, 0.5552], ["O", 0.314, 0.8907, 0.6084], ["O", 0.1024, 0.3965, 0.9387], ["Al", 0.818, 0.8124, 0.6031], ["O", 0.2887, 0.201, 0.5006], ["O", 0.6783, 0.3925, 0.8478], ["O", 0.1469, 0.8032, 0.8078], ["O", 0.4751, 0.127, 0.7132], ["O", 0.3941, 0.3803, 0.511], ["O", 0.8981, 0.3697, 0.8392], ["O", 0.9837, 0.3939, 0.743], ["O", 0.6172, 0.1052, 0.6362], ["O", 0.6233, 0.084, 0.5626], ["O", 0.8056, 0.7224, 0.9148], ["O", 0.4793, 0.2594, 0.838], ["P", 0.6166, 0.2889, 0.9384], ["P", 0.405, 0.305, 0.8043], ["P", 0.1797, 0.2892, 0.587], ["O", 0.257, 0.5049, 0.7451], ["P", 0.3726, 0.889, 0.9355], ["O", 0.4174, 0.5453, 0.6996], ["O", 0.7444, 0.8442, 0.7378], ["Al", 0.0191, 0.1505, 0.5253], ["O", 0.7438, 0.6628, 0.509], ["O", 0.9258, 0.2883, 0.6399], ["O", 0.6221, 0.7006, 0.6871], ["O", 0.8227, 0.0433, 0.5951], ["O", 0.1726, 0.5949, 0.8193], ["O", 0.1639, 0.1901, 0.8473], ["O", 0.6434, 0.2194, 0.4823], ["O", 0.9674, 0.6366, 0.5208], ["O", 0.7813, 0.0062, 0.7837], ["O", 0.5838, 0.7957, 0.511], ["O", 0.4708, 0.322, 0.7657], ["P", 0.8316, 0.3582, 0.6543], ["O", 0.1722, 0.2193, 0.6253], ["Al", 0.0666, 0.0791, 0.8653], ["O", 0.4111, 0.6272, 0.8005], ["O", 0.2469, 0.8208, 0.6808], ["O", 0.9469, 0.2202, 0.9707], ["Al", 0.3055, 0.6514, 0.5517], ["O", 0.5918, 0.4304, 0.5419], ["O", 0.4964, 0.5462, 0.4858], ["O", 0.8419, 0.6742, 0.6164], ["O", 0.8857, 0.9118, 0.4726], ["O", 0.0277, 0.7715, 0.9353], ["P", 0.7512, 0.7796, 0.9516], ["O", 0.0672, 0.2204, 0.7069], ["O", 0.4316, 0.7945, 0.7554], ["Al", 0.8552, 0.1208, 0.803], ["Al", 0.3134, 0.7681, 0.6368], ["O", 0.0168, 0.0442, 0.5629], ["O", 0.499, 0.3527, 0.9256], ["O", 0.5382, 0.003, 0.4868], ["O", 0.3168, 0.2044, 0.7944], ["P", 0.0171, 0.2699, 0.7452], ["O", 0.3364, 0.4076, 0.8174], ["O", 0.3495, 0.7528, 0.5175], ["P", 0.8973, 0.5614, 0.6093], ["O", 0.4994, 0.8012, 0.8289], ["Al", 0.5885, 0.1195, 0.5127], ["O", 0.8491, 0.49, 0.6455], ["O", 0.9501, 0.8794, 0.6049], ["O", 0.6987, 0.3817, 0.9495], ["O", 0.2546, 0.8381, 0.9458], ["O", 0.9307, 0.4394, 0.98], ["O", 0.5178, 0.0108, 0.8513], ["O", 0.4036, 0.961, 0.5457], ["Al", 0.4505, 0.8697, 0.5065], ["O", 0.4619, 0.8164, 0.9562], ["P", 0.4111, 0.9605, 0.5911], ["O", 0.196, 0.7278, 0.877], ["O", 0.8587, 0.5042, 0.5705], ["O", 0.1696, 0.2012, 0.9859], ["P", 0.7057, 0.9633, 0.7498], ["Al", 0.5851, 0.0662, 0.6849], ["O", 0.5902, 0.2058, 0.9731], ["O", 0.3898, 0.875, 0.8886], ["P", 0.9721, 0.1091, 0.9474], ["O", 0.2205, 0.516, 0.6711], ["O", 0.8011, 0.3611, 0.6988], ["O", 0.1242, 0.9582, 0.8839], ["O", 0.0985, 0.5509, 0.4694], ["O", 0.5675, 0.3285, 0.6865], ["O", 0.9438, 0.0835, 0.8403], ["O", 0.003, 0.7008, 0.8511], ["Al", 0.2922, 0.5389, 0.7949], ["O", 0.0805, 0.0955, 0.4785], ["O", 0.8626, 0.4521, 0.4793], ["O", 0.7147, 0.3325, 0.6313], ["O", 0.4105, 0.5457, 0.5556], ["P", 0.1877, 0.1793, 0.8027], ["O", 0.6059, 0.6855, 0.7758], ["P", 0.3644, 0.2629, 0.5289], ["Al", 0.6803, 0.0009, 0.6026], ["Al", 0.5758, 0.821, 0.6511], ["O", 0.1866, 0.0299, 0.6795], ["O", 0.1196, 0.7554, 0.4914], ["Al", 0.455, 0.2716, 0.715], ["O", 0.6453, 0.2175, 0.9018], ["O", 0.8962, 0.2164, 0.5152], ["O", 0.5137, 0.3042, 0.6137], ["O", 0.3834, 0.8894, 0.4583], ["O", 0.6217, 0.6734, 0.5743], ["O", 0.0944, 0.5803, 0.9758], ["Al", 0.519, 0.6068, 0.6678], ["P", 0.2112, 0.9261, 0.7048], ["O", 0.1725, 0.5945, 0.5373], ["O", 0.3882, 0.3323, 0.9901], ["O", 0.3076, 0.276, 0.5714], ["O", 0.1748, 0.4141, 0.5965], ["P", 0.3059, 0.4782, 0.7032], ["O", 0.9935, 0.0618, 0.6385], ["P", 0.3771, 0.3627, 0.9448], ["O", 0.9651, 0.5479, 0.9163], ["O", 0.8472, 0.8156, 0.983], ["Al", 0.2145, 0.918, 0.7829], ["O", 0.6896, 0.8908, 0.9446], ["O", 0.3356, 0.9334, 0.8178], ["O", 0.0432, 0.0204, 0.9698], ["P", 0.4891, 0.725, 0.7882], ["O", 0.125, 0.8945, 0.737], ["O", 0.5768, 0.4945, 0.6402], ["P", 0.7838, 0.3608, 0.822], ["Al", 0.7054, 0.6999, 0.7325], ["O", 0.7449, 0.2204, 0.8197], ["P", 0.6677, 0.7387, 0.5398], ["Al", 0.6228, 0.2521, 0.851], ["Al", 0.4612, 0.9339, 0.7345], ["O", 0.3112, 0.9596, 0.736], ["O", 0.5232, 0.9249, 0.6862], ["O", 0.1233, 0.271, 0.7775], ["O", 0.8057, 0.5955, 0.7331], ["O", 0.3313, 0.3499, 0.7001], ["O", 0.7118, 0.8742, 0.6337], ["O", 0.5811, 0.9617, 0.7654], ["O", 0.9272, 0.1943, 0.7634], ["P", 0.0886, 0.6361, 0.5048], ["O", 0.6691, 0.6924, 0.973], ["O", 0.4729, 0.201, 0.5402], ["Al", 0.5284, 0.1643, 0.595], ["O", 0.7647, 0.4031, 0.7792], ["O", 0.1048, 0.2536, 0.5526], ["O", 0.2992, 0.2799, 0.9223], ["Al", 0.8451, 0.5503, 0.5194], ["O", 0.4531, 0.7238, 0.6445], ["Al", 0.9472, 0.6877, 0.9002], ["P", 0.4874, 0.4808, 0.5262], ["Al", 0.1552, 0.2591, 0.9363], ["O", 0.71, 0.0462, 0.7138], ["P", 0.5891, 0.367, 0.6431], ["P", 0.4393, 0.9167, 0.8447], ["P", 0.9467, 0.0096, 0.5996], ["Al", 0.145, 0.8357, 0.9093], ["O", 0.4055, 0.082, 0.6071], ["O", 0.3653, 0.0114, 0.9503], ["O", 0.8602, 0.0578, 0.9345], ["O", 0.0242, 0.5723, 0.6166], ["O", 0.2562, 0.6592, 0.6058], ["O", 0.5274, 0.9079, 0.6044], ["Al", 0.8407, 0.4565, 0.7381], ["O", 0.3342, 0.4837, 0.9439], ["P", 0.0204, 0.4901, 0.9523]]}, "structure_after_r2scan": {"lattice_angstrom": [[11.782, 0.0, 0.0], [0.0, 11.782, 0.0], [0.0, 0.0, 33.084]], "sites_fractional": [["Ga", 0.9891, 0.9949, 0.4425], ["In", 0.2027, 0.191, 0.4449], ["Ga", 0.9793, 0.4901, 0.4381], ["In", 0.2687, 0.766, 0.4529], ["Ga", 0.4911, 0.9918, 0.4328], ["In", 0.8061, 0.2672, 0.4692], ["Ga", 0.5073, 0.5046, 0.4295], ["In", 0.779, 0.7864, 0.4508], ["As", 0.1059, 0.3573, 0.4019], ["As", 0.3788, 0.1345, 0.3985], ["As", 0.1204, 0.8719, 0.4022], ["As", 0.3749, 0.6329, 0.3993], ["As", 0.6308, 0.3603, 0.4052], ["As", 0.8796, 0.1402, 0.4036], ["As", 0.6241, 0.867, 0.3983], ["As", 0.8786, 0.6359, 0.4001], ["Ga", 0.9935, 0.243, 0.3549], ["In", 0.2479, 0.9974, 0.3561], ["Ga", 0.0039, 0.7538, 0.3568], ["In", 0.2435, 0.4929, 0.3579], ["Ga", 0.5059, 0.2591, 0.3563], ["In", 0.7547, 0.0066, 0.3579], ["Ga", 0.5012, 0.7495, 0.3549], ["In", 0.7451, 0.4985, 0.3575], ["As", 0.1151, 0.125, 0.3116], ["As", 0.385, 0.375, 0.3116], ["As", 0.1151, 0.625, 0.3116], ["As", 0.385, 0.875, 0.3116], ["As", 0.6151, 0.125, 0.3116], ["As", 0.885, 0.375, 0.3116], ["As", 0.6151, 0.625, 0.3116], ["As", 0.885, 0.875, 0.3116], ["Ga", 0.0, 0.0, 0.2671], ["In", 0.25, 0.25, 0.2671], ["Ga", 0.0, 0.5, 0.2671], ["In", 0.25, 0.75, 0.2671], ["Ga", 0.5, 0.0, 0.2671], ["In", 0.75, 0.25, 0.2671], ["Ga", 0.5, 0.5, 0.2671], ["In", 0.75, 0.75, 0.2671], ["As", 0.1151, 0.375, 0.2226], ["As", 0.385, 0.125, 0.2226], ["As", 0.1151, 0.875, 0.2226], ["As", 0.385, 0.625, 0.2226], ["As", 0.6151, 0.375, 0.2226], ["As", 0.885, 0.125, 0.2226], ["As", 0.6151, 0.875, 0.2226], ["As", 0.885, 0.625, 0.2226], ["Ga", 0.0, 0.25, 0.1781], ["In", 0.25, 0.0, 0.1781], ["Ga", 0.0, 0.75, 0.1781], ["In", 0.25, 0.5, 0.1781], ["Ga", 0.5, 0.25, 0.1781], ["In", 0.75, 0.0, 0.1781], ["Ga", 0.5, 0.75, 0.1781], ["In", 0.75, 0.5, 0.1781], ["As", 0.1151, 0.125, 0.1335], ["As", 0.385, 0.375, 0.1335], ["As", 0.1151, 0.625, 0.1335], ["As", 0.385, 0.875, 0.1335], ["As", 0.6151, 0.125, 0.1335], ["As", 0.885, 0.375, 0.1335], ["As", 0.6151, 0.625, 0.1335], ["As", 0.885, 0.875, 0.1335], ["Ga", 0.0052, 0.9868, 0.0888], ["In", 0.2545, 0.2468, 0.0903], ["Ga", 0.9942, 0.5056, 0.0897], ["In", 0.2527, 0.7499, 0.0865], ["Ga", 0.501, 0.9977, 0.0902], ["In", 0.7551, 0.2446, 0.0899], ["Ga", 0.4996, 0.5026, 0.0902], ["In", 0.7513, 0.7519, 0.0875], ["As", 0.1246, 0.3887, 0.0496], ["As", 0.376, 0.1065, 0.0462], ["As", 0.1164, 0.8654, 0.0373], ["As", 0.3987, 0.6296, 0.04], ["As", 0.6208, 0.3815, 0.0485], ["As", 0.8852, 0.1072, 0.0466], ["As", 0.6269, 0.8932, 0.0424], ["As", 0.8833, 0.6243, 0.0427], ["Ga", 0.0291, 0.2337, 0.0167], ["In", 0.2212, 0.0221, 0.9928], ["Ga", 0.9986, 0.7395, 0.9894], ["In", 0.2449, 0.5158, 0.999], ["Ga", 0.4918, 0.2499, 0.0165], ["In", 0.7711, 0.9865, 0.9862], ["Ga", 0.5334, 0.7532, 0.9997], ["In", 0.7484, 0.4947, 0.9959], ["Al", 0.1017, 0.135, 0.66], ["O", 0.0494, 0.1545, 0.9114], ["Al", 0.1708, 0.5414, 0.6175], ["O", 0.164, 0.0505, 0.7842], ["P", 0.1161, 0.6962, 0.8325], ["O", 0.7615, 0.8198, 0.5527], ["O", 0.3196, 0.8873, 0.6044], ["O", 0.0937, 0.3912, 0.941], ["Al", 0.8214, 0.8056, 0.6015], ["O", 0.2964, 0.195, 0.4991], ["O", 0.6851, 0.3939, 0.8445], ["O", 0.1272, 0.7927, 0.8022], ["O", 0.4768, 0.1356, 0.7078], ["O", 0.4005, 0.3749, 0.5079], ["O", 0.9044, 0.3649, 0.8346], ["O", 0.9862, 0.3834, 0.7411], ["O", 0.6218, 0.1008, 0.6358], ["O", 0.631, 0.0829, 0.5618], ["O", 0.7983, 0.7064, 0.9126], ["O", 0.483, 0.2585, 0.833], ["P", 0.604, 0.2941, 0.9364], ["P", 0.4012, 0.2995, 0.801], ["P", 0.1816, 0.2855, 0.5848], ["O", 0.2561, 0.498, 0.7411], ["P", 0.3641, 0.8685, 0.9333], ["O", 0.4148, 0.5462, 0.695], ["O", 0.743, 0.8337, 0.7391], ["Al", 0.0232, 0.1413, 0.5242], ["O", 0.7483, 0.6526, 0.5069], ["O", 0.9259, 0.275, 0.6352], ["O", 0.6229, 0.6974, 0.6855], ["O", 0.8302, 0.0344, 0.5933], ["O", 0.1613, 0.5863, 0.8132], ["O", 0.1662, 0.1745, 0.8448], ["O", 0.6489, 0.2156, 0.4803], ["O", 0.9748, 0.6298, 0.5182], ["O", 0.7736, 0.0015, 0.7835], ["O", 0.5972, 0.7937, 0.5057], ["O", 0.4617, 0.3248, 0.7618], ["P", 0.8388, 0.3508, 0.6512], ["O", 0.1751, 0.2153, 0.6231], ["Al", 0.0656, 0.0702, 0.8651], ["O", 0.4076, 0.6074, 0.7979], ["O", 0.2508, 0.816, 0.6764], ["O", 0.9441, 0.2171, 0.9686], ["Al", 0.3134, 0.6473, 0.5485], ["O", 0.5986, 0.4269, 0.5378], ["O", 0.4987, 0.5441, 0.4831], ["O", 0.8386, 0.6665, 0.6158], ["O", 0.8822, 0.9122, 0.468], ["O", 0.0202, 0.7618, 0.9309], ["P", 0.7468, 0.7667, 0.9493], ["O", 0.0668, 0.2107, 0.7049], ["O", 0.4311, 0.771, 0.7519], ["Al", 0.854, 0.1137, 0.8019], ["Al", 0.3178, 0.7647, 0.6328], ["O", 0.0235, 0.0339, 0.5613], ["O", 0.4849, 0.3524, 0.9221], ["O", 0.5464, 0.0015, 0.4848], ["O", 0.3186, 0.1938, 0.7919], ["P", 0.0178, 0.2589, 0.7437], ["O", 0.3252, 0.3959, 0.815], ["O", 0.3602, 0.7501, 0.5152], ["P", 0.9029, 0.5589, 0.6075], ["O", 0.4946, 0.7827, 0.826], ["Al", 0.595, 0.1174, 0.5117], ["O", 0.8688, 0.4815, 0.6441], ["O", 0.9553, 0.8691, 0.6029], ["O", 0.6813, 0.3908, 0.947], ["O", 0.2495, 0.8105, 0.942], ["O", 0.9124, 0.4424, 0.976], ["O", 0.5015, 0.9942, 0.8467], ["O", 0.4136, 0.9587, 0.5429], ["Al", 0.4608, 0.8674, 0.5037], ["O", 0.458, 0.8019, 0.9537], ["P", 0.4176, 0.9582, 0.5884], ["O", 0.1849, 0.7183, 0.871], ["O", 0.8636, 0.5006, 0.5689], ["O", 0.1639, 0.1929, 0.9856], ["P", 0.7018, 0.9534, 0.7496], ["Al", 0.5828, 0.0614, 0.6843], ["O", 0.5786, 0.2101, 0.9705], ["O", 0.3837, 0.853, 0.8861], ["P", 0.9661, 0.1041, 0.9464], ["O", 0.218, 0.5148, 0.6673], ["O", 0.808, 0.3517, 0.6955], ["O", 0.1239, 0.9484, 0.8823], ["O", 0.1042, 0.5533, 0.4648], ["O", 0.573, 0.3399, 0.6844], ["O", 0.9474, 0.0737, 0.8372], ["O", 0.9903, 0.6874, 0.8464], ["Al", 0.2833, 0.5267, 0.792], ["O", 0.0843, 0.09, 0.4767], ["O", 0.87, 0.4459, 0.4775], ["O", 0.7201, 0.3373, 0.628], ["O", 0.4145, 0.5386, 0.5528], ["P", 0.1897, 0.1664, 0.8003], ["O", 0.604, 0.6667, 0.774], ["P", 0.3699, 0.2594, 0.5274], ["Al", 0.687, 0.0, 0.6022], ["Al", 0.579, 0.8184, 0.6488], ["O", 0.1969, 0.026, 0.6769], ["O", 0.1248, 0.7544, 0.49], ["Al", 0.4579, 0.2777, 0.7107], ["O", 0.6376, 0.2239, 0.8999], ["O", 0.8994, 0.2044, 0.5135], ["O", 0.5206, 0.3027, 0.612], ["O", 0.3914, 0.8877, 0.4559], ["O", 0.6163, 0.6709, 0.5699], ["O", 0.0809, 0.5788, 0.9744], ["Al", 0.5206, 0.6054, 0.6648], ["P", 0.217, 0.9199, 0.7015], ["O", 0.1825, 0.5886, 0.5326], ["O", 0.3794, 0.3348, 0.988], ["O", 0.3109, 0.2776, 0.5694], ["O", 0.1694, 0.4105, 0.5935], ["P", 0.3048, 0.4768, 0.699], ["O", 0.0021, 0.051, 0.6368], ["P", 0.365, 0.3626, 0.9428], ["O", 0.9664, 0.5379, 0.9114], ["O", 0.8442, 0.8047, 0.9793], ["Al", 0.2052, 0.9045, 0.78], ["O", 0.6836, 0.8762, 0.9417], ["O", 0.3244, 0.9032, 0.8148], ["O", 0.0352, 0.0138, 0.9682], ["P", 0.4862, 0.7047, 0.7864], ["O", 0.1262, 0.8875, 0.7319], ["O", 0.5798, 0.4978, 0.6352], ["P", 0.7887, 0.3554, 0.819], ["Al", 0.7048, 0.6895, 0.7315], ["O", 0.7468, 0.2162, 0.8191], ["P", 0.6733, 0.7315, 0.5366], ["Al", 0.624, 0.2573, 0.8492], ["Al", 0.4612, 0.9075, 0.7326], ["O", 0.3159, 0.9463, 0.7333], ["O", 0.5214, 0.9189, 0.6842], ["O", 0.1241, 0.2589, 0.7756], ["O", 0.805, 0.5849, 0.7299], ["O", 0.3338, 0.3503, 0.6934], ["O", 0.7157, 0.8695, 0.6317], ["O", 0.5755, 0.9484, 0.7632], ["O", 0.9262, 0.1838, 0.7612], ["P", 0.0956, 0.6333, 0.5018], ["O", 0.6663, 0.6787, 0.9718], ["O", 0.4788, 0.1988, 0.5393], ["Al", 0.5349, 0.162, 0.5943], ["O", 0.7669, 0.3912, 0.7755], ["O", 0.1098, 0.2461, 0.5501], ["O", 0.2872, 0.2777, 0.9212], ["Al", 0.8522, 0.5441, 0.5175], ["O", 0.458, 0.7221, 0.6405], ["Al", 0.9392, 0.6766, 0.8965], ["P", 0.4925, 0.4763, 0.5231], ["Al", 0.1459, 0.2541, 0.9373], ["O", 0.7073, 0.0333, 0.7128], ["P", 0.5945, 0.3709, 0.6404], ["P", 0.4281, 0.8956, 0.8423], ["P", 0.9541, 0.9996, 0.5982], ["Al", 0.1393, 0.8225, 0.906], ["O", 0.4107, 0.0795, 0.6045], ["O", 0.3516, 0.9914, 0.9467], ["O", 0.8537, 0.0555, 0.9325], ["O", 0.0293, 0.5809, 0.6113], ["O", 0.2619, 0.6552, 0.6018], ["O", 0.5335, 0.9064, 0.6023], ["Al", 0.8443, 0.4468, 0.7355], ["O", 0.3215, 0.4834, 0.941], ["P", 0.0093, 0.4863, 0.9506]]}, "definitions": "The barrier for holes is the channel's valence edge less the insulator's, and that for electrons is the insulator's conduction edge less the channel's. By our own rule, the glass's valence edge passes over one filled level for every 20 anions, which in oxides usually puts it 0.2 to 0.7 eV under the highest, and with nitrogen can put it further. Its conduction edge passes over up to as many empty levels that are spread over fewer than ten atoms.", "run_times": ["r²SCAN and HSE06 on the channel's crystal in our DFT code (8 atoms): 279 s on 16 vCPUs (AMD EPYC).", "melt, quench and vibrations of the glass with PET-MAD, 6 runs (114 atoms): 1,860 to 2,666 s each on 4 vCPUs (AMD EPYC, Intel Xeon).", "r²SCAN relaxation of the glass in our DFT code, 6 runs (114 atoms): 264 to 468 s each on 16 vCPUs (AMD EPYC, Intel Xeon).", "levels of the glass in our DFT code, once with HSE06 and twice with dielectric-dependent PBE0, 6 runs (114 atoms): 201 to 422 s each on 16 vCPUs (AMD EPYC).", "melt and quench of the insulator on the channel with PET-MAD, 10 runs (256 atoms): 673 to 1,844 s each on 16 vCPUs (AMD EPYC, Intel Xeon).", "r²SCAN relaxation of the stack in our DFT code, 10 runs (256 atoms): 275 to 717 s each on 16 vCPUs (AMD EPYC, Intel Xeon)."]}